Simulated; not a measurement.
{"formula": "SrLaAgSe3", "space_group": "Pnma", "property": "orbital make-up of the electronic states", "method": {"name": "r²SCAN+rVV10, with Löwdin's projections of the states", "program": "our DFT code", "known_error": "In our tests on 61 crystals, our DFT code and VASP agreed within 0.05 eV on a centre and 1 point on a share nine times in ten, but another choice of orbitals often changes a share by 10 to 60% of itself, and typically moves a centre by 0.1 eV, or by 0.3 for an early metal's d and 0.7 for a metal's p."}, "notes": ["Our DFT code projects the states on free atoms' orbitals, made orthogonal by Löwdin's method, and our own script averages over energy, so counts and shares are approximate.", "A shell's centre is the mean energy of the middle 80% of its filled states, over all its element's atoms, and its marks are the means around their 10% and 90% points. Its count includes its share of the bonds, so a formally empty shell has one too.", "Energies are from the valence-band top, and states are counted down to −12 eV, or −17 for La 5d and Se 4p. A shell may have gaps between its marks, so its centre is a mean and needn't be a level. Weight in a distant band can pull a mark far out, and the centre too.", "The shares of the highest filled and the lowest empty state are means over any states that are degenerate with them. Those within 0.3 eV can differ, since a flatter band nearby can outweigh that state.", "The rest of the states lies in shells that aren't named, such as most elements' outer s, or in no orbital, as between the atoms. Most metals' empty p shells aren't projected on, so their neighbours' counts and shares take in part of that weight.", "The empty d shell of Sr is projected on for the shares, and not for the counts.", "The d shells of Sr and La are wide enough to take in part of the neighbours' states, so their weight in the filled states can be too high.", "The f shell of La is empty in the free atom, so its count is mixed in from other states, and its weight in the filled states depends much on the projection.", "r²SCAN puts the empty f levels of La too low, so their share of the lowest empty states can be too high.", "These states are calculated without spin–orbit coupling, which would split Se 4p.", "The remaining notes are on the crystal's structure and ground state.", "r²SCAN+rVV10 puts Cu's and Ag's filled d levels too high, so such a compound's gap is typically 0.6 to 1.1 eV too narrow, and can close."], "structure": {"cell": {"a": 13.958, "b": 4.255, "c": 11.247}, "sites": [["Ag", "4c", 0.0029, 0.25, 0.0849], ["Sr", "4c", 0.2736, 0.25, 0.5411], ["La", "4c", 0.484, 0.25, 0.8263], ["Se", "4c", 0.1175, 0.25, 0.8815], ["Se", "4c", 0.149, 0.25, 0.2388], ["Se", "4c", 0.3892, 0.25, 0.0654]], "relaxed_in": "r²SCAN+rVV10", "starting_structure": "a calculated one from the Open Quantum Materials Database"}, "values": {"filled_shells": {"Ag 4d": {"electrons_per_atom": 9.8, "centre_eV": -3.83, "lower_mark_eV": -4.6, "upper_mark_eV": -1.9}, "La 5d": {"electrons_per_atom": 1.9, "centre_eV": null, "lower_mark_eV": null, "upper_mark_eV": -1.1}, "La 4f": {"electrons_per_atom": 0.2, "centre_eV": -1.33, "lower_mark_eV": -3.5, "upper_mark_eV": -0.6}, "Se 4p": {"electrons_per_atom": 4.9, "centre_eV": -1.98, "lower_mark_eV": -3.8, "upper_mark_eV": -0.7}}, "shares_within_0.3_eV_of_the_valence_band_top_percent": {"Se 4p": 72, "Ag 4d": 19, "Sr 4d": 4, "La 5d": 3, "La 4f": 1, "the rest": 2}, "shares_within_0.3_eV_of_the_conduction_band_bottom_percent": {"La 5d": 56, "Sr 4d": 19, "Se 4p": 10, "La 4f": 4, "Ag 4d": 1, "the rest": 10}, "shares_of_the_highest_filled_state_percent": {"Se 4p": 75, "Ag 4d": 18, "Sr 4d": 3, "La 4f": 2, "La 5d": 1, "the rest": 1}, "shares_of_the_lowest_empty_state_percent": {"La 5d": 61, "Sr 4d": 22, "Se 4p": 8, "Ag 4d": 2, "La 4f": 2, "the rest": 5}}, "ground_state": {"method": "r²SCAN+rVV10", "program": "our DFT code", "energy_above_hull_meV_per_atom": 35, "magnetic_order": "none"}, "notes_on_the_results": {"notes": ["Part of La 5d lies far down, among the s bands, which pull its lower mark down to −10.9 eV, and can pull its centre too, which comes out at −3.06 eV, so neither is given as a value."]}, "run_times": {"this_property": ["Our DFT code, r²SCAN+rVV10 single point with density of states, 2 runs (24 atoms, 54 k-points, 260-point k-mesh for the density of states): 52 s to 2.9 min each on 16 vCPUs.", "Of these, the runs added for the analysis of the shells (methods run: r²SCAN+rVV10) used 46 vCPU-minutes.", "Of these, the runs added for the analysis of the band edges (methods run: r²SCAN+rVV10) used 14 vCPU-minutes.", "A calculation may also rest on runs that weren't added for it."]}}